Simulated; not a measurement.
{"formula": "RbTl2UCl8", "space_group": "P2/m", "property": "magnetic ground state among collinear orders", "method": {"name": "r²SCAN+rVV10", "program": "dft", "known_error": "On compounds of Ce, Yb and the actinides in our tests, it told rightly whether a magnet has a net moment or is an antiferromagnet in 29 of 41, and gave moments to 30 of 43 that have no magnetic order. Its competing phases and elements may have used any of our builds. Put on one zero, their energies agreed within 0.13 meV per atom in nine of ten, but about one magnetic run in fifty ended in another state."}, "notes": ["The moments are spins alone, and a site's is that within a sphere whose radius is about 0.4 of its atom's shortest bond.", "A label such as Cl2 counts that element's sites, in the structure's order.", "The values with spin–orbit coupling rest on a further run, with no atom moved and the spins started along c. All the others leave it out. A small change in an actinide's spin doesn't show that the coupling matters little.", "A partly filled 5f shell has several states in r²SCAN, and a calculation can end in one that is up to 0.1 eV per atom above the lowest, with another gap and another ranking of the magnetic orders. In our tests against measurement, r²SCAN bound uranium's fluorides and chlorides too strongly, by 0.06 to 0.24 eV per atom, and most at its highest valences.", "The moments on uranium are the spins alone, without the orbital moment, which opposes the spin and is usually as large or larger. The real moments on uranium, and their order, may be quite different, or they may vanish.", "r²SCAN puts the filled 5f levels of uranium too high and the empty ones too low, so the real gap may be much wider than r²SCAN's, as it was by 1.5 to 2 eV in our tests of three dioxides."], "caution": "Some of these results are doubtful; see the notes after them.", "structure": {"cell": {"a": 5.796, "b": 9.689, "c": 7.308, "beta": 106.59}, "sites": [["Rb", "1a", 0, 0, 0], ["Tl", "2l", 0.5, 0.2242, 0.5], ["U", "1b", 0, 0.5, 0], ["Cl", "2m", 0.5729, 0, 0.2611], ["Cl", "2n", 0.4256, 0.5, 0.2091], ["Cl", "4o", 0.0693, 0.3085, 0.7819]], "relaxed_in": "r²SCAN+rVV10", "starting_structure": "a calculated one from the Alexandria database"}, "values": {"magnetic_order": "ferromagnetic", "kind_of_order_is_decided_in_this_method": false, "net_moment_μB_per_formula_unit": 1.0, "magnetisation_T": 0.03, "site_moments_μB": {"U": 1.1, "Cl2": -0.04, "Cl3": -0.03}, "with_spin_orbit": {"sizes_of_spin_moments_μB": {"U": 1.0}, "net_spin_moment_μB_per_formula_unit": 0.93}, "without_it_on_the_same_k_points": {"sizes_of_spin_moments_μB": {"U": 1.1}, "net_spin_moment_μB_per_formula_unit": 1.0}, "list_of_orders": [{"order": "spins opposed in none of the U–U pairs at 5.80 Å, all at 7.31 Å and none at 9.69 Å", "energy_meV_per_magnetic_atom": -0.1}, {"order": "spins opposed in none of the U–U pairs at 5.80 Å, all at 7.31 Å and all at 9.69 Å", "energy_meV_per_magnetic_atom": -0.1}, {"order": "spins opposed in none of the U–U pairs at 5.80 Å, none at 7.31 Å and all at 9.69 Å", "energy_meV_per_magnetic_atom": 0.0}, {"order": "parallel spins", "energy_meV_per_magnetic_atom": 0}, {"order": "spins opposed in all of the U–U pairs at 5.80 Å, none at 7.31 Å and all at 9.69 Å", "energy_meV_per_magnetic_atom": 0.2}]}, "ground_state": {"method": "r²SCAN+rVV10", "program": "dft", "energy_above_hull_meV_per_atom": 73}, "notes_on_the_results": {"notes": ["By their coarse meshes of k-points, the list's energies can be several meV off.", "The lowest orders that were compared lie within 1 meV per magnetic atom of each other, so in this method the crystal would order only below about 10 K, if at all, unless other pairs of spins couple more strongly.", "The crystal's relaxation moved far from the starting structure.", "The crystal's strongest bonds, judged by their lengths, formed layers before its relaxation, and now form a three-dimensional network.", "The magnetic order is undecided, since the lowest states are too close to rank with confidence. One of them has opposed spins and no net moment, and the values are for another.", "No state is clearly lower than this one, of those found from 13 collinear starts. The list's distances and energies, per U, are from rougher runs with fewer k-points, on the structure relaxed from parallel spins. With the full k-points, and relaxed only where that promised a gain, the best other state lies 0.1 meV per U lower. That is so slight that parallel spins are shown by convention. In the rougher runs, an opposed order at +0.2 meV per U has a gap in r²SCAN+rVV10 that is 0.05 eV wider than parallel spins'. The list leaves out further states, from +0.2 up."]}}